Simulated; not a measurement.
{"formula": "SrRu2Ge3", "space_group": "Cmcm", "property": "Bader charges", "method": {"name": "r²SCAN, with Bader's analysis of the density", "program": "our DFT code", "known_error": "In our tests on over 100 crystals, our DFT code's and VASP's mean charges of an element differed by 0.01 e in the median, and by about 0.3 e at most, in perchlorates, where our DFT code's match a calculation with all the electrons."}, "notes": ["Sites are numbered by element in the order of the structure's list, and are given only where an element's atoms differ by 0.05 e or more.", "A Bader charge is not an oxidation state: in a salt it's usually smaller, and in an alloy it also counts how the atoms share the space.", "Our own script averages the atoms' charges, and gives any maximum of the density on a bond between two like atoms of a non-metal or metalloid to those atoms.", "Electrons between the atoms, as in an electride, count as an atom's unless the density has a maximum there."], "structure": {"cell": {"a": 10.184, "b": 7.596, "c": 5.727}, "sites": [["Sr", "4c", 0, 0.1578, 0.25], ["Ru", "8e", 0.3064, 0, 0], ["Ge", "4c", 0, 0.5698, 0.25], ["Ge", "8g", 0.1887, 0.7901, 0.25]], "relaxed_in": "r²SCAN", "starting_structure": "a calculated one from the Alexandria database"}, "values": {"mean_charges_e": {"Sr": 1.37, "Ru": -0.53, "Ge": -0.11}, "charges_of_unlike_sites_e": {"Ge1": 0.04, "Ge2": -0.18}, "mean_basin_volumes_Å3": {"Sr": 18.8, "Ru": 18.7, "Ge": 18.2}}, "ground_state": {"method": "r²SCAN", "program": "our DFT code", "energy_above_hull_meV_per_atom": 108, "magnetic_order": "none"}, "run_times": {"this_property": ["Our DFT code, r²SCAN single point with Bader charges (12 atoms, 420 k-points): 19 s on 16 vCPUs (Intel Xeon)."]}}